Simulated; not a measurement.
{"formula": "MgTi2O5", "space_group": "Cmcm", "property": "the elastic constants, and the bulk, shear and Young's moduli", "method": {"name": "small strains, starting from the crystal as relaxed in BEEF-vdW", "program": "VASP 6.6.1", "run_in": "BEEF-vdW", "as_run": ["VASP strained the relaxed crystal, in BEEF-vdW."], "in_general": "The cell is strained slightly along each independent direction, its atoms are relaxed, and the elastic constants are read from the stresses, in the ground state's own method and magnetic order. The moduli are Hill's means for a dense polycrystal at 0 K. They say how a perfect crystal gives at first, and nothing of when it yields or breaks. Our DFT code, VASP or ABINIT gives the forces and stresses, and our own scripts fit the constants to them. Outside our DFT code they also relax the atoms, and they correct VASP's stress for its cutoff.", "caveats": ["Real samples have Mg and Ti partly exchanged. This is the fully ordered structure."]}, "notes": ["VASP strained the relaxed crystal, in BEEF-vdW."], "values": {"bulk_modulus_in_GPa": 156, "shear_modulus_in_GPa": 71, "Young's_modulus_in_GPa": 186}, "structure": {"cell": {"a": 3.751, "b": 9.847, "c": 10.186}, "sites": [["Mg", "4c", 0, 0.1948, 0.25], ["Ti", "8f", 0, 0.1318, 0.5684], ["O", "4c", 0, 0.7837, 0.25], ["O", "8f", 0, 0.0457, 0.1126], ["O", "8f", 0, 0.3144, 0.0625]], "relaxed_in": "BEEF-vdW", "starting_structure": "a calculated one from the Materials Project"}, "notes_on_the_results": {"notes": ["Elastic constants in GPa (atoms relaxed under strains of about 1%, x along a and y in the plane of a and b): C₁₁ = 292, C₁₂ = 141, C₁₃ = 99.2, C₂₂ = 258, C₂₃ = 79.6, C₃₃ = 234, C₄₄ = 73.0, C₅₅ = 83.3, C₆₆ = 52.6.", "A polycrystal, by Hill's mean: bulk modulus 156 GPa, shear modulus 71.4 GPa, Young's modulus 186 GPa, Poisson's ratio 0.30."]}, "run_times": {"this_calculation": ["The learned potential PET-OMat, finite-difference Hessian to precondition DFT's relaxation, 7 runs (16 atoms): 10 to 14 s each on 4 vCPUs (Intel Xeon), summing to 88 s.", "VASP, BEEF-vdW relaxation in a fixed cell for the elastic constants, 7 runs (16 atoms, 96 k-points): from 97 s (2 steps) to 5.0 min (3 steps) on 32 vCPUs, summing to 25 min.", "Together these used 13 vCPU-hours."]}}